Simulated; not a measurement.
{"formula": "ZnSi64", "space_group": "P-43m", "property": "lattice thermal conductivity", "of": {"temperature_K": 300}, "method": {"name": "the phonons' Boltzmann equation with three-phonon, four-phonon and isotope scattering but none by electrons, and wave-like tunnelling between branches, on forces from r²SCAN", "program": "The DFT code, phono3py 4.13 and FourPhonon 1.3, with our own scripts for the force constants", "known_error": "In our test of r²SCAN near 300 K on 44 crystals that are bonded in three dimensions, it lay typically 13% above single crystals' measured values and 50% above polycrystals', and one in ten was off by a factor of 2. None of those was a metal or a magnet, or held hydrogen."}, "notes": ["The conductivity is a mean over directions, for the perfect lattice as it is at 0 K, whether or not that survives to this temperature.", "The force constants were fitted to the forces in 22 randomly displaced supercells, without the long-range forces of Born charges, which need a gap.", "In r²SCAN the crystal has no gap, or one of under 0.1 eV. Heat that electrons carry, which is most of a good metal's, is left out, and so is their scattering of phonons. In our test, InAs, InSb and black phosphorus, whose calculated gaps are under 0.1 eV, came within 13% of their measured conductivities. Cu, TiC and θ-TaN came within 15% of the lattice's part in published calculations that have that scattering, but W was 4 times as high. Al was about 2 to 3.5 times as high as published even without it. TiN, HfN, TaC and NbC, which were checked for their high values, were 4 to 9 times as high as published lattice parts.", "The strongest bonds set the cubic forces' share, which says little of a loosely held atom.", "The carriers' medians are weighted by the heat that each mode carries, and that of the free path needn't be the product of the other two. These medians follow whichever modes still carry the heat, so more scattering can raise them.", "Branches are counted from the lowest at each wavevector.", "The phonons' mesh has 125 wavevectors, and a listed mode's share of the heat is that of all its equivalent wavevectors together. The modes nearest Γ also stand for the longer waves that the mesh misses, so their shares, and those of the lowest frequencies, depend on the mesh.", "Tunnelling between branches is in the conductivity, and is left out of the shares of the heat and of the medians.", "This cell is nearly made up of copies of a smaller one, whose branches it folds together, so tunnelling's share isn't settled. In our test, on structures that a learned potential relaxed and with its forces, practically pure MgO, Si and AlN in cells of 16 to 64 atoms got 11 to 25% less conductivity than in their own cells, and up to 22% of it counted as tunnelling, against under 1%.", "An element's sites are numbered in the order in which the structure lists them.", "The heat capacity and the diffusivity too are the vibrations' alone.", "The supercells' electrons are smeared by 0.2 eV, which weakens any anomaly that comes from the Fermi surface.", "Wavevectors q are in the reciprocal axes of the conventional cell."], "caution": "The crystal's structure or ground state is in some doubt; see the notes after the results.", "values": {"conductivity_W_per_m_K": 31, "isotopically_pure_conductivity_W_per_m_K": 32, "conductivity_in_100_nm_grains_W_per_m_K": 13, "frequency_below_which_heat_is_carried_in_100_nm_grains_cm-1": {"50%": 152, "90%": 306}, "percent_of_heat_by_the_lowest_three_branches_in_100_nm_grains": 20, "lattice_thermal_diffusivity_mm2_per_s": 19, "isochoric_heat_capacity_MJ_per_m3_K": 1.66, "heat_carriers": {"median_free_path_nm": 250, "median_speed_km_per_s": 4.2, "median_lifetime_ps": 46, "percent_of_heat_capacity_that_carries_half_the_heat": 0.48}, "frequency_below_which_heat_is_carried_cm-1": {"50%": 65, "90%": 200}, "percent_of_heat_by_frequency_cm-1": {"0 to 50": 45, "50 to 100": 16, "100 to 150": 17, "150 to 200": 13, "200 to 250": 4, "250 to 300": 2, "over 300": 4}, "percent_of_heat_by_branch": {"1": 25, "2": 17, "3": 18, "4": 0, "5": 0, "6": 1, "7 to 195": 40}, "modes_that_carry_the_most_heat": [{"branch": 3, "at": "q = (1/5, 0, 0)", "equivalent_wavevectors": 6, "frequency_cm-1": 49, "speed_km_per_s": 7.9, "lifetime_ps": 200, "percent_of_heat": 12.5}, {"branch": 1, "at": "q = (1/5, 1/5, 0)", "equivalent_wavevectors": 12, "frequency_cm-1": 37, "speed_km_per_s": 4.2, "lifetime_ps": 340, "percent_of_heat": 10.1}, {"branch": 1, "at": "q = (1/5, 0, 0)", "equivalent_wavevectors": 6, "frequency_cm-1": 33, "speed_km_per_s": 5.2, "lifetime_ps": 240, "percent_of_heat": 6.5}, {"branch": 2, "at": "q = (1/5, 0, 0)", "equivalent_wavevectors": 6, "frequency_cm-1": 33, "speed_km_per_s": 5.2, "lifetime_ps": 240, "percent_of_heat": 6.5}, {"branch": 2, "at": "q = (1/5, 1/5, 0)", "equivalent_wavevectors": 12, "frequency_cm-1": 46, "speed_km_per_s": 5.2, "lifetime_ps": 110, "percent_of_heat": 5.2}, {"branch": 3, "at": "q = (1/5, 1/5, 0)", "equivalent_wavevectors": 12, "frequency_cm-1": 72, "speed_km_per_s": 7.6, "lifetime_ps": 46, "percent_of_heat": 4.5}, {"branch": 1, "at": "q = (2/5, 1/5, 0)", "equivalent_wavevectors": 24, "frequency_cm-1": 62, "speed_km_per_s": 4.3, "lifetime_ps": 61, "percent_of_heat": 3.1}, {"branch": 15, "at": "q = (2/5, 1/5, 1/5)", "equivalent_wavevectors": 24, "frequency_cm-1": 129, "speed_km_per_s": 6.5, "lifetime_ps": 22, "percent_of_heat": 2.4}], "heat_capacity_weighted_anharmonic_linewidth_percent_of_frequency": 0.41, "cubic_forces_at_classical_thermal_displacements_percent_of_harmonic": 15, "four_phonon_percent_of_heat_carrying_phonons_scattering": 6, "tunnelling_percent_of_conductivity": null}, "structure": {"cell": {"a": 10.915}, "sites": [["Zn", "1a", 0, 0, 0], ["Si", "4e", 0.1297, 0.1297, 0.1297], ["Si", "4e", 0.2545, 0.2545, 0.2545], ["Si", "4e", 0.625, 0.625, 0.625], ["Si", "4e", 0.75, 0.75, 0.75], ["Si", "6f", 0.2529, 0, 0], ["Si", "6g", 0.2501, 0.5, 0.5], ["Si", "12h", 0.2503, 0.5, 0], ["Si", "12i", 0.1255, 0.1255, 0.624], ["Si", "12i", 0.3762, 0.3762, 0.1247]], "relaxed_in": "r²SCAN", "starting_structure": "a calculated one from the Open Quantum Materials Database"}, "ground_state": {"method": "r²SCAN", "program": "dft", "energy_above_hull_meV_per_atom": 39, "magnetic_order": "none"}, "notes_on_the_results": {"notes": ["The conductivity would be 6% higher without four-phonon scattering, and unchanged in the relaxation-time approximation.", "Our own correction for the longest sound waves, which phono3py's mesh samples poorly, gives 17% of the conductivity.", "The grains' walls are taken to scatter every phonon. The conductivity in grains includes 2.6 W/(m K) of tunnelling, which was calculated again with the walls' scattering added to the modes' widths.", "Tunnelling isn't calculated again for the mean values without four-phonon scattering and with one isotope of each element, but is held at 2.7 W/(m K).", "By the fitted force constants, the lowest optical mode at Γ is 92 cm⁻¹, with 57% of its kinetic energy on Zn and 43% on Si (12% on Si1); and the lowest mode of the waves that double the cell, at X, is 73 cm⁻¹, moving the atoms mostly across the wavevector, with 76% of its kinetic energy on Si (13% on Si9 and 12% on Si8) and 24% on Zn. A mode can be low because its atoms are heavy, so these shares needn't show which atom is held most loosely.", "A separate calculation of its harmonic spectrum, by frozen waves, found no imaginary mode at its own wavevectors.", "The remaining notes are on the crystal's structure and ground state.", "In r²SCAN, a gap as narrow as this crystal's is often half the real one, or less."]}, "run_times": {"this_property": ["Drawing of randomly displaced supercells: 5 s on 4 vCPUs (AMD EPYC).", "r²SCAN single point, 26 runs: from 43 s (195 atoms, 6 k-points) to 5.2 min (325 atoms, 12 k-points) on 16 vCPUs, summing to 49 min.", "phono3py and FourPhonon, phonon Boltzmann transport with three-phonon scattering and randomly sampled four-phonon processes, after a fit of force constants to given forces (65 atoms, 125 three-phonon q-points): 7.5 min on 16 vCPUs (AMD EPYC).", "Together these used 15 vCPU-hours."]}}